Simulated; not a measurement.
{"formula": "Zn2Ga8Al", "space_group": "C2/m", "property": "electric field gradients and quadrupole couplings", "method": {"name": "r²SCAN", "program": "dft", "known_error": "In our tests on 74 crystals, 83 quadrupole couplings of various elements lay typically 10% from the measured ones, and within 25% four times in five, though small ones can be far off."}, "notes": ["The gradients are for atoms at rest. Vzz is the tensor's principal value of largest size. A coupling is the size of eQVzz/h, for the isotope's tabulated quadrupole moment Q (Stone, IAEA, INDC(NDS)-0833, 2021). A site's number counts its element's sites in the structure's order."], "caution": "Some of these results are doubtful; see the notes after them.", "values": {"sites": {"Zn": {"Vzz_1e21_V_per_m2": -3.73, "asymmetry": 0.53, "isotope": "67Zn", "quadrupole_coupling_size_MHz": 11.0, "highest_NQR_line_MHz": 3.14}, "Ga1": {"Vzz_1e21_V_per_m2": -6.2, "asymmetry": 0.2, "isotope": "69Ga", "quadrupole_coupling_size_MHz": 25.6, "highest_NQR_line_MHz": 12.9}, "Ga2": {"Vzz_1e21_V_per_m2": -3.75, "asymmetry": 0.33, "isotope": "69Ga", "quadrupole_coupling_size_MHz": 15.5, "highest_NQR_line_MHz": 7.89}, "Ga3": {"Vzz_1e21_V_per_m2": 3.47, "asymmetry": 0.88, "isotope": "69Ga", "quadrupole_coupling_size_MHz": 14.3, "highest_NQR_line_MHz": 8.05}, "Al": {"Vzz_1e21_V_per_m2": -0.55, "asymmetry": 0.59, "Vzz_axis": "towards a neighbouring Zn", "isotope": "27Al", "quadrupole_coupling_size_MHz": 1.94, "highest_NQR_line_MHz": 0.549}}}, "structure": {"cell": {"a": 10.766, "b": 8.223, "c": 4.663, "beta": 97.42}, "sites": [["Zn", "4i", 0.1266, 0, 0.5624], ["Ga", "4i", 0.2505, 0, 0.1416], ["Ga", "4i", 0.3765, 0, 0.6952], ["Ga", "8j", 0.0703, 0.2858, 0.7796], ["Al", "2a", 0, 0, 0]], "relaxed_in": "r²SCAN", "starting_structure": "a calculated one from the Alexandria database"}, "ground_state": {"method": "r²SCAN", "program": "dft", "energy_above_hull_meV_per_atom": 102, "magnetic_order": "none"}, "notes_on_the_results": {"notes": ["At Al, a coarser mesh of k-points changes the gradient by 8%.", "By Löwdin's projections, Al's p orbital along the axis of Vzz holds 0.88 electrons, and the two across it 0.76 each on average. These counts move charge from anions to cations, so they compare only between sites with like neighbours, and to about 0.03 electron. In our tests an imbalance of under 0.2 electron followed the gradient poorly.", "At Zn, Ga1, Ga2 and Ga3, a coarser mesh of k-points may change the gradient by up to a quarter, or by 0.04 × 10²¹ V/m² where it is small.", "Where the asymmetry is near 1, Vzz's sign and axis say little."]}, "run_times": {"this_property": ["r²SCAN single point with electric field gradients, 2 runs (11 atoms): 12 s (432 k-points) and 22 s (1,000 k-points) on 16 vCPUs (AMD EPYC).", "r²SCAN single point (11 atoms, 432 k-points): 17 s on 16 vCPUs (AMD EPYC).", "Together these used 14 vCPU-minutes."]}}